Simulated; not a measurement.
{"formula": "Na2MnGaF8", "space_group": "Cmmm", "property": "band gap", "method": {"name": "HSE06, without phonons or spin–orbit coupling", "program": "dft", "known_error": "In our tests on 44 magnetic insulators of 3d metals, HSE06 missed the measured gap, mostly an edge of absorption, by 0.7 eV on average, and was usually too wide."}, "notes": ["Whether the gap is direct is judged in the zone of the magnetic cell, which is twice as large as the crystal's primitive cell and folds its bands.", "Excitations within a partly filled d shell can absorb light far below this gap.", "The remaining notes are on the crystal's structure and ground state.", "r²SCAN+U can choose the wrong magnetic order, or give one to a crystal that really has none."], "structure": {"cell": {"a": 6.791, "b": 7.1, "c": 6.246}, "sites": [["Na", "4k", 0, 0, 0.2547], ["Mn", "2b", 0.5, 0, 0], ["Ga", "2c", 0.5, 0, 0.5], ["F", "4g", 0.2341, 0, 0], ["F", "4h", 0.2318, 0, 0.5], ["F", "8n", 0, 0.3238, 0.2586]], "relaxed_in": "r²SCAN+U (U = 1.7 eV on Mn)", "starting_structure": "a calculated one from the Alexandria database"}, "values": {"band_gap_eV": 4.11, "gap_type": "direct", "least_direct_gap_eV": 4.11, "sizes_of_the_largest_moments_within_atomic_spheres_μB": {"Mn": 3.25}}, "ground_state": {"method": "r²SCAN+U", "program": "dft", "energy_above_hull_meV_per_atom": 29, "band_gap_eV": 2.35, "magnetic_order": "antiferromagnetic"}, "run_times": {"this_property": ["HSE06 single point with band energies (24 atoms, 30 k-points, bands at 5 k-points, spin-polarised): 68 s on 16 vCPUs (Intel Xeon)."]}}